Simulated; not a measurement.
{"formula": "MgP2", "space_group": "P4_32_12", "property": "point defect", "of": {"defect": "Ge on P's site", "site": ["P", "8b", 0.196, 0.7199, 0.436]}, "method": {"name": "DD-RSH-CAM supercell at one k-point, with the atoms held where r²SCAN left them after a search in PBEsol, and corrected for its size", "program": "VASP 6.6.1, with our DFT code for the band gap and the permittivities, and pydefect 0.10.1 for the correction", "known_error": "Four deep acceptors' levels were 0.4 to 1.2 eV deeper than measured."}, "notes": ["Only the nearest neighbours are listed, so longer bonds may be left out.", "The remaining notes are on the crystal's structure and ground state.", "The gap in r²SCAN is typically 20 to 30% too narrow, by our tests."], "structure": {"cell": {"a": 5.31, "c": 19.639}, "sites": [["Mg", "8b", 0.1256, 0.3535, 0.1991], ["P", "8b", 0.0191, 0.0225, 0.6272], ["P", "8b", 0.196, 0.7199, 0.436]], "relaxed_in": "r²SCAN", "starting_structure": "a guess, made by putting other elements into another crystal's structure, and relaxing or resizing it with learned potentials"}, "values": {"host_band_gap_eV": 2.41, "stable_charges": [1, 0, -1], "transition_levels": [{"charges": "+1/0", "above_valence_band_eV": 0.6, "below_conduction_band_eV": 1.82}, {"charges": "0/-1", "above_valence_band_eV": 1.35, "below_conduction_band_eV": 1.07}]}, "ground_state": {"method": "r²SCAN", "program": "our DFT code", "energy_above_hull_meV_per_atom": 60, "magnetic_order": "none"}, "notes_on_the_results": {"notes": ["Charges from +1 to −1 were calculated, in a supercell of 96 atoms whose images lie 10.6 Å apart. There, at one mean-value k-point, away from Γ, VASP relaxed ten defect structures with PBEsol, and then, with r²SCAN, the best at each charge that the defect held. A relaxation stops, often at its first step in the second functional, once it is predicted to gain under 4 meV more in the first or 8 meV in the second, and that gain is counted. One that runs out of steps may have up to 50 meV left. The size correction (after Kumagai and Oba) uses a static permittivity of 8.1 to 8.8 by axis. Of two sites it is on the one that is lowest at a charge of −1, by 0.05 eV in PBEsol. Its other charges were started only there, and on another site its levels may differ.", "VASP then ran DD-RSH-CAM on three of the defect's structures and on the perfect cell, with the atoms held. Those are the states that were stable in r²SCAN or might become so, and the hybrid hasn't tested any other charge. The valence-band top is the perfect cell's highest level, moved by r²SCAN's step from its k-point to the true top, and the gap of 2.4 eV is DD-RSH-CAM's by our DFT code. DD-RSH-CAM's share of exact exchange falls from 100% at short range to 14% at long range, which is the inverse of the crystal's electronic permittivity, and is half way between at 0.4 Å.", "As the Fermi level rises through the gap, the defect's charge goes from +1 to 0, then −1. (+1/0) lies 0.60 eV above the valence-band top and 1.82 eV below the conduction-band bottom. (0/−1) lies 1.35 eV above the valence-band top and 1.07 eV below the conduction-band bottom.", "Counting from the valence-band top, the study from r²SCAN's energies, in HSE06's gap of 2.2 eV, has (+1/0) at 0.43 eV; (0/−1) at 1.18 eV. That puts (+1/0) 1.72 eV and (0/−1) 0.98 eV below HSE06's conduction-band bottom.", "At a charge of −1, it has 2 P at 2.34 Å and 2 Mg at 2.57 to 2.63 Å, where P had 2 P at 2.17 to 2.22 Å and 2 Mg at 2.55 to 2.60 Å. At a charge of 0, with one unpaired electron and 56% of the atoms' spin on one Ge, it has 2 P at 2.32 Å and 2 Mg at 2.70 Å, where P had 2 P at 2.17 to 2.22 Å and 2 Mg at 2.55 to 2.60 Å. At a charge of +1, it has 2 P at 2.26 to 2.30 Å and 1 Mg at 2.68 Å, where P had 2 P at 2.17 to 2.22 Å and 2 Mg at 2.55 to 2.60 Å (of which 1 Mg is now 3.03 Å away), and lies 0.4 Å off the site."]}, "run_times": {"this_property": ["Our DFT code, r²SCAN DFPT permittivity and Born charges with their ground state (24 atoms, 32 k-points, further k-points of its own for the field's response): 59 s on 16 vCPUs (AMD EPYC).", "Our DFT code, RPA@r²SCAN dielectric matrix at one q-point with its ground state (24 atoms, 2 k-points, 2,310 empty bands, 100 eV screening cutoff): 1.8 min on 16 vCPUs (AMD EPYC).", "Our DFT code, DD-RSH-CAM single point (24 atoms, 18 k-points): 1.9 min on 16 vCPUs (AMD EPYC).", "Our DFT code, DD-RSH-CAM's screened stand-in single point with band energies (24 atoms, 18 k-points, bands at 3 k-points): 2.9 min on 16 vCPUs (AMD EPYC).", "Our DFT code, r²SCAN single point (24 atoms, 18 k-points): 14 s on 4 vCPUs (AMD EPYC).", "Our DFT code, HSE06 single point with band energies (24 atoms, 18 k-points, bands at 3 k-points): 2.5 min on 16 vCPUs (Intel Xeon).", "Our DFT code, r²SCAN single point with band energies (24 atoms, 36 k-points, bands at 4 k-points): 16 s on 4 vCPUs (AMD EPYC).", "Our DFT code, r²SCAN DFPT Γ-point phonons, permittivity and Born charges with their ground state (24 atoms, 32 k-points, further k-points of its own for the field's response): 2.0 min on 16 vCPUs (AMD EPYC).", "pydefect, finite-size charge corrections, 11 runs: 2 to 4 s each on 4 vCPUs (AMD EPYC), summing to 32 s.", "Its runs, timed or not, include those on the perfect crystal, and the semilocal search for the defect's structures."]}}